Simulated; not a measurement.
{"formula": "NaNd2IrO6", "space_group": "P2_1/c", "property": "altermagnetism and spin splitting", "method": {"name": "r²SCAN", "program": "our DFT code", "known_error": "Its classing of a given order agreed with a second analysis for all 137 antiferromagnets in our tests, so it is as sure as the calculated order and structure."}, "notes": ["These values belong to the calculated collinear order, which may well not be the real one, and another order would have others.", "The class leaves out the moments of the 4f electrons that are held in the core, and so holds only while those have no order of their own.", "The values leave out spin–orbit coupling.", "The remaining notes are on the crystal's structure and ground state.", "Nd is calculated as trivalent, with its 4f electrons held in the core, so their moment and levels are left out. Its PAW file is pslibrary's, regenerated with an added f projector that was set by agreement with VASP.", "r²SCAN can choose the wrong magnetic order, or give one to a crystal that really has none."], "caution": "The crystal's structure or ground state is in some doubt; see the notes after the results.", "structure": {"cell": {"a": 5.498, "b": 5.908, "c": 9.518, "beta": 123.13}, "sites": [["Na", "2a", 0, 0, 0], ["Nd", "4e", 0.2245, 0.0736, 0.7441], ["Ir", "2d", 0.5, 0, 0.5], ["O", "4e", 0.1493, 0.1753, 0.4468], ["O", "4e", 0.279, 0.722, 0.438], ["O", "4e", 0.3776, 0.0452, 0.2629]], "relaxed_in": "r²SCAN", "starting_structure": "a measured one from the Crystallography Open Database"}, "values": {"is_altermagnet_without_4f_moments": false, "largest_spin_moment_within_a_sphere_without_4f_moments_μB": 0.83, "best_other_order_less_best_altermagnet_meV_per_magnetic_atom": -11}, "ground_state": {"method": "r²SCAN", "program": "our DFT code", "energy_above_hull_meV_per_atom": 0, "magnetic_order_without_4f_moments": "antiferromagnetic"}, "notes_on_the_results": {"notes": ["In the calculated order, spins are parallel out to 5.50 Å, and opposed in half of the Ir–Ir pairs at 5.60 Å and in half at 5.74 Å. The real crystal's pattern can be another.", "It isn't an altermagnet, since a translation takes one spin's atoms to the other's, which makes the two spins' bands the same at every k-point. Of the orders that were searched, the best altermagnet lies 11 meV per Ir higher. That compares the best order of each sort on the structure and k-points of the search's rougher runs, and so leaves out what each gains by relaxing.", "The remaining notes are on the crystal's structure and ground state.", "Without a U, the gap in r²SCAN of a compound with moments on an open d shell can be several times too narrow.", "The ground state leaves out spin–orbit coupling, which is strong on Ir, and can change or remove the moments, and with them the order and any gap.", "By the formula's charges, its Ir has four 5d electrons, and in an octahedron spin–orbit coupling usually leaves such an ion with no moment (J = 0). So the real crystal may well have no moments on Ir, and no order of them. In our tests K₂OsBr₆ and Ba₂YIrO₆ kept their moments even with the coupling, though both are really non-magnetic (Warzanowski et al., doi:10.1103/PhysRevB.108.125120, 2023; and Hammerath et al., arXiv:1707.06027, 2017)."]}}